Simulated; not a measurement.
{"material": "amorphous SiO₂/largely crystalline HfO₂ with an oxide layer of 75% P and 25% Zr", "family": "dipole layers between amorphous silica and largely crystalline hafnia", "design": {"dopant": "Zr", "codopant": "P", "share": 75}, "added_cations_1e14_per_cm2": {"P": 5.44, "Zr": 1.81}, "method": "Learned potentials made this structure. NEP89 quenched the two films, and PET-MAD relaxed them, and then, with every mass set to 25 u, melted the middle of the stack at 5000 K, held it at 3200 K for 4.5 ps, cooled it to 1400 K in 9 ps and then to 100 K, and relaxed it. r²SCAN at 500 eV (PAW, Γ point, dipole correction) then relaxed it for up to 12 steps, towards 0.12 eV/Å. Atoms tagged 0 stayed where the potentials put them, and those tagged 2 moved as one body. The undoped stacks' and crystalline oxides' values were calculated beforehand in the DFT code, with the same PAW files. A threshold shift is the vacuum step of a blank, which is the same stack with a layer of HfO₂, less this stack's. In trials with P alone, no chain of bonds joined the silica to the hafnia in 3 of 16 cells. The shift of such a cell is that of two separate faces with the oxide between them, and not of a bonded gate stack.", "check_against_measurements": "This method missed its check: for six elements, differences between mean shifts were 0.32 V off, where 0.25 was allowed and predicting no change gives 0.44. That supports a large change's direction, and not its size. The other quantities are unchecked. No measured shift was compared for P. No measured shift was compared for Zr.", "limits": "There is no silicon channel, gate metal or fixed charge, and the layer was put at the interface by hand. The potentials have no explicit long-range electrostatics. PET-MAD's energies favour large dipoles more than r²SCAN's do, so it probably exaggerates differences between layers. The slab's free faces can set its gap. The melt's height is fixed by an assumed volume for each oxide, which the added thickness mostly repeats.", "note": "This is one small glass. Its step scatters from glass to glass by 0.6 to 1.2 V, depending on the layer, so only the mean of many is a prediction. A state's shares are as the DFT code divides it among the atoms, and another division would give other shares.", "zero_of_the_shifts": "The blank only adds HfO₂ to HfO₂, which should shift nothing, yet its vacuum step lies 0.26 ± 0.05 V from that of the stack with no layer, for an unknown cause. So the zero of these shifts is unsure by about that much, and those from the blank were mostly more negative than the measured ones.", "threshold_shift_of_all_cells_V": {"mean": -0.471, "standard_error": 0.108, "cells": 128, "mean_from_the_stack_with_no_layer": -0.206}, "r2SCAN": {"vacuum_step_hafnia_less_silica_eV": 1.386, "slab_gap_eV": 2.611, "highest_filled_state_shares": {"O": 0.95, "Si": 0.0, "Hf": 0.05, "P": 0.0, "Zr": 0.0}, "lowest_empty_state_shares": {"O": 0.69, "Si": 0.3, "Hf": 0.0, "P": 0.0, "Zr": 0.0}, "threshold_shift_V": -3.24, "largest_force_left_eV_per_angstrom": 0.094, "dopants": {"P": {"effective_coordination_number": 3.88, "oxygen_bond_angstrom": 1.535, "share_of_its_oxygens_on_Si": 0.3, "share_of_its_oxygens_on_Hf": 0.52}, "Zr": {"effective_coordination_number": 5.46, "oxygen_bond_angstrom": 2.081, "share_of_its_oxygens_on_Si": 0.08, "share_of_its_oxygens_on_Hf": 0.75}}, "Si_O_Si_bridges": 43, "oxygens_on_one_Si": 10, "O_O_bonds": 0}, "structure_from_the_learned_potentials": {"cell_angstrom": [10.5, 10.5, 30.0], "elements": "O O O O O O O O O O Si O O Si O Si O Si Si Si O O Si O Si Si O O O O O O O O O Si Si Si Si O O O O Si Si Si Si O O O O O O Si O Si Si Si O Si Si O O O Si O O O O O O O Hf O O Hf O O O Hf Hf O Hf O Hf Hf Hf Hf O Hf O O Hf O O O Hf Hf Hf O O O O O O O O O O O O Hf Hf O Hf Hf O O O Hf O O Hf O O O O O Hf O O O O O O Hf O O Hf O O O O Hf O P O O Zr O O Zr O P O O O O O P O O O O O P P O O O P", "tags": "000000101001100110010111001110000001011111110011010100101011101010111111111211222211112211212122112222211112221211221211111121212122122122112222111111111111111111111111111", "positions_angstrom": [[5.554, 1.892, 6.252], [6.562, 4.452, 5.743], [10.26, 9.547, 7.689], [0.335, 1.472, 8.808], [4.855, 10.169, 7.616], [3.696, 0.195, 5.275], [8.626, 4.972, 11.681], [0.95, 10.071, 5.362], [0.34, 8.648, 12.448], [6.982, 8.707, 7.717], [5.445, 3.518, 6.546], [2.232, 5.047, 12.846], [4.22, 0.419, 11.579], [2.313, 3.588, 6.179], [0.058, 5.784, 7.954], [3.81, 7.002, 9.798], [1.013, 2.55, 15.625], [0.138, 5.9, 6.34], [1.889, 1.726, 8.411], [3.302, 5.165, 14.035], [4.656, 7.613, 8.521], [2.516, 6.285, 9.107], [10.42, 3.297, 14.676], [7.706, 3.553, 9.716], [2.177, 0.62, 5.736], [10.296, 10.442, 9.018], [6.169, 4.07, 11.871], [1.751, 0.13, 11.823], [8.107, 2.181, 11.801], [8.821, 9.131, 5.658], [3.919, 3.954, 6.088], [5.776, 3.847, 8.136], [0.394, 7.495, 5.99], [2.238, 0.575, 7.344], [6.264, 9.827, 5.476], [4.75, 9.425, 11.257], [7.304, 8.705, 6.104], [2.837, 1.212, 11.286], [1.014, 5.694, 9.399], [10.28, 4.76, 15.373], [8.907, 0.352, 9.869], [6.908, 5.969, 10.006], [3.631, 8.305, 10.837], [1.47, 3.88, 12.006], [7.601, 5.665, 6.186], [6.919, 4.729, 8.94], [8.646, 0.711, 11.421], [5.549, 8.979, 12.65], [7.612, 5.646, 7.808], [4.492, 5.867, 10.746], [9.173, 5.46, 5.739], [8.768, 7.713, 11.069], [2.057, 3.175, 7.727], [10.387, 9.056, 6.146], [0.376, 9.307, 10.022], [5.102, 0.3, 6.132], [5.479, 5.569, 12.021], [5.566, 8.991, 8.482], [1.108, 4.351, 10.432], [10.353, 8.115, 10.976], [7.675, 3.659, 11.339], [7.103, 7.134, 5.649], [4.623, 5.731, 13.359], [1.957, 2.213, 5.313], [7.878, 6.382, 11.264], [1.336, 4.87, 5.829], [5.789, 9.471, 10.014], [6.685, 6.632, 12.323], [2.567, 2.656, 11.928], [0.462, 6.74, 10.489], [2.805, 1.443, 9.692], [7.587, 10.092, 11.985], [10.051, 5.867, 17.02], [8.257, 9.897, 16.037], [8.127, 4.644, 20.581], [1.211, 7.331, 23.192], [6.494, 6.996, 18.976], [6.27, 4.443, 18.599], [8.211, 5.965, 24.668], [9.961, 4.666, 24.297], [4.714, 2.082, 23.195], [4.714, 5.962, 24.664], [9.794, 5.857, 20.461], [9.404, 2.09, 19.768], [7.711, 1.399, 15.595], [6.337, 5.996, 17.211], [6.459, 9.914, 24.294], [6.464, 4.669, 24.295], [9.954, 9.662, 19.058], [8.281, 8.618, 19.532], [6.46, 8.442, 22.902], [10.106, 4.654, 18.747], [1.21, 2.08, 23.196], [0.842, 7.086, 20.928], [1.21, 8.771, 24.717], [8.209, 0.713, 24.672], [4.769, 8.243, 19.409], [10.125, 0.513, 20.612], [9.959, 9.916, 24.295], [2.962, 3.191, 22.911], [9.962, 3.192, 22.909], [8.208, 8.771, 24.714], [4.715, 3.522, 24.722], [2.958, 7.625, 19.332], [9.773, 7.177, 18.808], [5.064, 7.187, 21.087], [4.582, 1.818, 21.05], [4.708, 0.712, 24.667], [9.961, 8.442, 22.905], [2.961, 8.443, 22.905], [1.361, 9.782, 20.769], [8.211, 7.33, 23.19], [4.882, 3.028, 19.304], [2.802, 2.472, 18.988], [4.71, 7.33, 23.19], [2.962, 4.666, 24.297], [1.216, 1.798, 21.123], [1.212, 5.961, 24.665], [4.749, 4.428, 20.651], [6.267, 5.619, 20.619], [8.175, 5.329, 17.158], [1.01, 10.3, 14.258], [1.182, 8.329, 19.384], [4.804, 0.907, 18.536], [8.212, 3.523, 24.722], [8.209, 10.142, 20.909], [9.958, 5.913, 22.71], [4.417, 9.194, 17.42], [8.211, 2.079, 23.197], [4.462, 9.799, 20.647], [1.211, 3.52, 24.725], [2.954, 0.664, 22.71], [6.741, 2.219, 19.788], [2.961, 5.915, 22.711], [9.957, 0.664, 22.712], [2.84, 0.759, 20.534], [4.711, 8.77, 24.718], [6.458, 0.664, 22.711], [8.291, 3.408, 18.852], [6.571, 9.495, 19.086], [1.208, 0.711, 24.669], [6.463, 5.914, 22.707], [6.464, 3.193, 22.908], [2.96, 9.917, 24.295], [8.297, 7.227, 21.014], [6.84, 9.61, 13.253], [5.809, 4.836, 15.598], [2.781, 6.165, 15.198], [2.405, 2.663, 17.041], [2.178, 4.723, 17.14], [6.544, 0.226, 14.174], [6.228, 0.412, 20.512], [4.466, 3.264, 17.039], [0.674, 10.15, 12.86], [9.055, 2.405, 14.642], [6.875, 7.755, 16.211], [2.531, 10.31, 18.61], [7.933, 2.241, 17.266], [9.932, 0.49, 12.381], [8.098, 8.44, 15.613], [0.312, 3.404, 13.039], [7.737, 8.534, 13.977], [3.743, 3.706, 14.752], [4.127, 6.352, 17.29], [1.53, 7.041, 17.178], [3.806, 0.038, 17.702], [2.708, 6.125, 16.791], [5.914, 2.387, 15.166], [3.316, 0.876, 16.511], [9.332, 7.598, 15.817], [5.07, 3.525, 15.64]]}, "structure_after_r2SCAN": {"cell_angstrom": [10.5, 10.5, 30.0], "elements": "O O O O O O O O O O Si O O Si O Si O Si Si Si O O Si O Si Si O O O O O O O O O Si Si Si Si O O O O Si Si Si Si O O O O O O Si O Si Si Si O Si Si O O O Si O O O O O O O Hf O O Hf O O O Hf Hf O Hf O Hf Hf Hf Hf O Hf O O Hf O O O Hf Hf Hf O O O O O O O O O O O O Hf Hf O Hf Hf O O O Hf O O Hf O O O O O Hf O O O O O O Hf O O Hf O O O O Hf O P O O Zr O O Zr O P O O O O O P O O O O O P P O O O P", "tags": "000000101001100110010111001110000001011111110011010100101011101010111111111211222211112211212122112222211112221211221211111121212122122122112222111111111111111111111111111", "positions_angstrom": [[5.554, 1.892, 6.252], [6.562, 4.452, 5.743], [10.26, 9.547, 7.689], [0.335, 1.472, 8.808], [4.855, 10.169, 7.616], [3.696, 0.195, 5.275], [8.567, 5.009, 11.71], [0.95, 10.071, 5.362], [0.339, 8.667, 12.455], [6.982, 8.707, 7.717], [5.445, 3.518, 6.546], [2.04, 5.231, 12.591], [4.091, 0.448, 11.576], [2.313, 3.588, 6.179], [0.058, 5.784, 7.954], [3.765, 7.007, 9.762], [0.473, 2.817, 15.582], [0.138, 5.9, 6.34], [1.889, 1.726, 8.411], [3.044, 5.44, 13.824], [4.656, 7.613, 8.521], [2.481, 6.284, 9.066], [10.021, 3.606, 14.533], [7.684, 3.577, 9.742], [2.177, 0.62, 5.736], [10.296, 10.442, 9.018], [6.106, 4.126, 11.885], [1.61, 0.224, 11.827], [8.048, 2.2, 11.749], [8.821, 9.131, 5.658], [3.919, 3.954, 6.088], [5.776, 3.847, 8.136], [0.394, 7.495, 5.99], [2.238, 0.575, 7.344], [6.264, 9.827, 5.476], [4.608, 9.46, 11.215], [7.304, 8.705, 6.104], [2.726, 1.276, 11.312], [0.978, 5.71, 9.386], [9.896, 5.111, 15.105], [8.886, 0.37, 9.809], [6.922, 5.997, 9.979], [3.527, 8.31, 10.781], [1.305, 3.95, 11.929], [7.601, 5.665, 6.186], [6.919, 4.729, 8.94], [8.558, 0.733, 11.352], [5.418, 9.032, 12.587], [7.612, 5.646, 7.808], [4.495, 5.867, 10.644], [9.173, 5.46, 5.739], [8.757, 7.732, 11.082], [2.057, 3.175, 7.727], [10.387, 9.056, 6.146], [0.358, 9.315, 10.026], [5.102, 0.3, 6.132], [5.41, 5.63, 11.988], [5.566, 8.991, 8.482], [0.974, 4.336, 10.323], [10.342, 8.127, 10.997], [7.62, 3.698, 11.375], [7.103, 7.134, 5.649], [4.421, 5.935, 13.196], [1.957, 2.213, 5.313], [7.84, 6.418, 11.274], [1.336, 4.87, 5.829], [5.679, 9.516, 9.995], [6.619, 6.687, 12.292], [2.418, 2.734, 11.901], [0.46, 6.767, 10.478], [2.774, 1.471, 9.704], [7.407, 10.166, 11.796], [9.752, 6.198, 16.844], [7.957, 10.271, 15.894], [7.726, 5.084, 20.318], [0.768, 7.81, 22.921], [6.073, 7.421, 18.686], [5.886, 4.86, 18.366], [7.767, 6.444, 24.397], [9.518, 5.145, 24.026], [4.27, 2.561, 22.924], [4.27, 6.442, 24.394], [9.401, 6.296, 20.24], [8.991, 2.472, 19.466], [7.334, 1.745, 15.416], [6.002, 6.343, 16.975], [6.016, 10.394, 24.023], [6.02, 5.148, 24.024], [9.536, 10.078, 18.788], [7.86, 9.05, 19.255], [6.016, 8.921, 22.632], [9.767, 5.034, 18.545], [0.767, 2.559, 22.926], [0.436, 7.549, 20.673], [0.766, 9.25, 24.446], [7.766, 1.192, 24.401], [4.35, 8.69, 19.133], [9.705, 0.921, 20.361], [9.516, 10.396, 24.024], [2.519, 3.671, 22.64], [9.518, 3.671, 22.638], [7.765, 9.251, 24.444], [4.271, 4.001, 24.451], [2.54, 8.07, 18.975], [9.4, 7.566, 18.548], [4.635, 7.64, 20.795], [4.165, 2.252, 20.785], [4.264, 1.192, 24.396], [9.518, 8.921, 22.634], [2.518, 8.922, 22.634], [0.949, 10.223, 20.489], [7.767, 7.809, 22.919], [4.484, 3.473, 19.096], [2.393, 2.932, 18.798], [4.267, 7.81, 22.92], [2.519, 5.145, 24.026], [0.77, 2.239, 20.845], [0.768, 6.44, 24.395], [4.359, 4.88, 20.42], [5.865, 6.084, 20.372], [7.843, 5.693, 16.946], [0.879, 10.367, 14.272], [0.768, 8.767, 19.124], [4.41, 1.354, 18.269], [7.769, 4.002, 24.451], [7.785, 10.547, 20.64], [9.515, 6.392, 22.439], [4.011, 9.654, 17.123], [7.768, 2.559, 22.926], [4.033, 10.241, 20.363], [0.767, 3.999, 24.454], [2.51, 1.143, 22.44], [6.342, 2.648, 19.557], [2.518, 6.394, 22.44], [9.513, 1.143, 22.441], [2.409, 1.213, 20.288], [4.267, 9.25, 24.447], [6.015, 1.144, 22.44], [7.896, 3.833, 18.632], [6.154, 9.93, 18.818], [0.765, 1.191, 24.398], [6.019, 6.393, 22.436], [6.02, 3.672, 22.637], [2.516, 10.397, 24.024], [7.868, 7.658, 20.732], [6.665, 9.806, 13.106], [5.53, 5.061, 15.399], [2.455, 6.508, 14.874], [1.973, 3.036, 16.882], [1.74, 5.118, 16.821], [6.319, 0.506, 13.891], [5.805, 0.835, 20.265], [4.057, 3.672, 16.872], [0.566, 10.186, 12.876], [8.612, 2.786, 14.385], [6.59, 8.133, 16.028], [2.118, 10.792, 18.316], [7.522, 2.67, 17.017], [9.775, 0.432, 12.372], [7.848, 8.8, 15.506], [0.13, 3.54, 12.946], [7.608, 8.825, 13.862], [3.398, 3.995, 14.571], [3.751, 6.694, 16.978], [1.178, 7.447, 16.811], [3.411, 0.494, 17.434], [2.335, 6.506, 16.477], [5.465, 2.591, 15.034], [2.942, 1.341, 16.233], [9.081, 7.981, 15.727], [4.707, 3.804, 15.49]]}, "run_times": ["melt and quench of 2 cells with the learned potential PET-MAD, 64 runs (171 atoms): 2,041 to 5,690 s each on 4 vCPUs (AMD EPYC, Intel Xeon).", "r²SCAN relaxation, 128 runs (171 atoms): 149 to 889 s each on 16 vCPUs (AMD EPYC, Intel Xeon).", "HSE06 single point, 4 runs (171 atoms): 454 to 640 s each on 16 vCPUs (AMD EPYC, Intel Xeon)."]}